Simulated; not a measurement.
{"formula": "Na2Cu2MgSe4", "space_group": "C2/m", "property": "band gap", "method": {"name": "HSE06, without phonons or spin–orbit coupling", "program": "dft", "known_error": "In our tests HSE06 closed several narrow gaps, of up to 0.3 eV, and an optical one of 0.75 eV. A zero can also be false where the real crystal has a lower symmetry."}, "notes": ["The calculation keeps the crystal's symmetry, so it could miss a gap that needs orbitals or charges to order, or atoms to pair."], "values": {"band_gap_eV": 0.0}, "structure": {"cell": {"a": 14.824, "b": 3.909, "c": 6.909, "beta": 111.82}, "sites": [["Na", "4i", 0.1276, 0, 0.5591], ["Cu", "4i", 0.3152, 0, 0.0152], ["Mg", "2a", 0, 0, 0], ["Se", "4i", 0.2067, 0, 0.2068], ["Se", "4i", 0.4838, 0, 0.2482]], "relaxed_in": "r²SCAN", "starting_structure": "a calculated one from the Alexandria database"}, "ground_state": {"method": "r²SCAN", "program": "dft", "energy_above_hull_meV_per_atom": 54, "band_gap_eV": 0.0, "magnetic_order": "none"}, "run_times": {"this_property": ["HSE06 single point with band energies (9 atoms, 80 k-points, bands at 8 k-points): 84 s on 16 vCPUs (Intel Xeon).", "HSE06 single point (9 atoms, 80 k-points): 23 s on 16 vCPUs (Intel Xeon).", "Together these used 29 vCPU-minutes."]}}